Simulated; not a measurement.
{"formula": "Fe4NiPd2Pt2", "space_group": "C2/m", "property": "plasma frequency and Fermi velocity", "method": {"name": "r²SCAN", "program": "The DFT code and BoltzTraP2 26.3.1", "known_error": "In our tests on 28 metals, its plasma frequencies missed the measured ones by 13% in the median and were mostly too high, most of all in the magnets Fe and FeSn, at 1.7 and 2.6 times the measured."}, "notes": ["BoltzTraP2 interpolated the bands from 1241 irreducible k-points. The sums over the Fermi surface are at 300 K, without spin–orbit coupling. The plasma frequency is Drude's, unscreened. All electrons are taken to have one mean free path λ, which isn't calculated. Correlations that make electrons heavier are left out.", "These are the figures of the magnetic order that is given, and can change much with that order.", "The remaining notes are on the crystal's structure and ground state.", "r²SCAN puts the magnetic metals Cr, Fe and Co too low in energy beside many of their compounds, so one that has been made can seem unstable, most of all where that element is among its competing phases.", "r²SCAN can give a metal moments that are too large, or that the real one lacks, and can choose the wrong order."], "structure": {"cell": {"a": 11.538, "b": 3.6, "c": 6.17, "beta": 108.66}, "sites": [["Fe", "4i", 0.2221, 0, 0.3309], ["Fe", "4i", 0.4461, 0, 0.679], ["Ni", "2a", 0, 0, 0], ["Pd", "4i", 0.3386, 0, 0.9899], ["Pt", "4i", 0.1106, 0, 0.6558]], "relaxed_in": "r²SCAN", "starting_structure": "a calculated one from the Alexandria database"}, "values": {"plasma_frequency_eV": 5.11, "rms_fermi_velocity_1e5_m_per_s": 4.78, "resistivity_times_mean_free_path_1e-16_ohm_m2": 12.3, "lowest_plasma_frequency_eV": 4.77, "highest_plasma_frequency_eV": 5.34, "resistivity_times_mean_free_path_along_best_axis_1e-16_ohm_m2": 10.2, "resistivity_times_mean_free_path_along_worst_axis_1e-16_ohm_m2": 16.1, "spin_polarisation_of_current_percent": 70}, "ground_state": {"method": "r²SCAN", "program": "dft", "energy_above_hull_meV_per_atom": 65, "magnetic_order": "ferromagnetic"}, "notes_on_the_results": {"notes": ["The plasma frequency is 5.34 eV along a, 5.19 along b and 4.77 normal to the ab plane, with a root mean square of 5.11.", "The resistivity times λ is 10.2 × 10⁻¹⁶ Ω m² along b, 11.9 at 8° from the normal to the bc plane and 16.1 at 8° from c, with a harmonic mean of 12.3.", "The mean plasma frequency is 4.71 eV for the majority spin and 1.99 eV for the minority spin, which add in squares. In these sums the two spins have 0.13 and 0.46 states per eV and atom, with root-mean-square velocities of 9.40 and 2.10 × 10⁵ m/s. With one relaxation time, the current's spin polarisation is 70%, in favour of the majority spin."]}, "run_times": {"this_property": ["r²SCAN single point with band energies, 8 runs (9 atoms, 784 k-points, spin-polarised): from 22 s (bands at 320 k-points) to 60 s (bands at 218 k-points) on 16 vCPUs, summing to 5.3 min.", "BoltzTraP2, band interpolation and Boltzmann transport, 3 runs (9 atoms, 13 bands): from 37 s (437 irreducible k-points) to 53 s (1,241 irreducible k-points) on 4 vCPUs (AMD EPYC), summing to 2.1 min.", "Together these used 94 vCPU-minutes."]}}